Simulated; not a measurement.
{"formula": "Fr2YbAgF6", "space_group": "Fm-3m", "property": "Bader charges", "method": {"name": "r²SCAN, with Bader's analysis of the density", "program": "our DFT code", "known_error": "In our tests on over 100 crystals, our DFT code's and VASP's mean charges of an element differed by 0.01 e in the median, and by about 0.3 e at most, in perchlorates, where our DFT code's match a calculation with all the electrons."}, "notes": ["A Bader charge is not an oxidation state: in a salt it's usually smaller, and in an alloy it also counts how the atoms share the space.", "Our own script averages the atoms' charges, and gives any maximum of the density on a bond between two like atoms of a non-metal or metalloid to those atoms.", "The remaining notes are on the crystal's structure and ground state.", "r²SCAN binds trivalent Yb too weakly, by about 0.6 eV for each Yb atom beyond its usual error, and divalent YbCl₂ by 0.4, in our tests against measurement. It also puts Yb's filled 4f levels too high, which narrows the gap of a compound of divalent Yb or closes it.", "Beside the open 4f shell of trivalent Ce, Eu or Yb, the gap in r²SCAN usually opens at the 4f levels, and was 4 to 8 times too narrow in our tests on five oxides.", "r²SCAN can choose the wrong magnetic order, or give one to a crystal that really has none."], "caution": "The crystal's structure or ground state is in some doubt; see the notes after the results.", "values": {"mean_charges_e": {"Fr": 0.93, "Ag": 0.8, "Yb": 2.27, "F": -0.82}, "mean_basin_volumes_Å3": {"Fr": 36.6, "Ag": 19.4, "Yb": 11.9, "F": 15.4}}, "structure": {"cell": {"a": 9.234}, "sites": [["Fr", "8c", 0.25, 0.25, 0.25], ["Ag", "4a", 0, 0, 0], ["Yb", "4b", 0.5, 0.5, 0.5], ["F", "24e", 0.2676, 0, 0]], "relaxed_in": "r²SCAN", "starting_structure": "a guess, made by putting other elements into another crystal's structure, with its cell estimated from like compounds, by learned potentials and a fit to DFT's volumes"}, "ground_state": {"method": "r²SCAN", "program": "our DFT code", "energy_above_hull_meV_per_atom": null, "magnetic_order": "ferromagnetic", "kind_of_order_is_decided_in_this_method": false}, "notes_on_the_results": {"notes": ["The remaining notes are on the crystal's structure and ground state.", "The magnetic order is undecided, since the lowest states are too close to rank with confidence.", "An order of the f orbitals shifts atoms by up to 0.02 Å, which is averaged out in the structure that is given.", "The f electrons can settle in several states here, and a plain start needn't reach the lowest. So after a first relaxation and search of the magnetic orders, our DFT code searched for it, on coarse settings and with no symmetry imposed. The r²SCAN structure and order were then found again, starting from that search's orbitals, which may have less symmetry than the structure that is given. A lower state may still exist, as in a larger cell. The crystal isn't compared with competing phases, since their orbitals weren't searched in that way. The ground state wasn't run with spin–orbit coupling, since such a run can't be started from chosen orbitals here."]}, "run_times": {"this_property": ["Our DFT code, r²SCAN single point with Bader charges (20 atoms, 96 k-points, spin-polarised): 10 min on 4 vCPUs (Intel Xeon)."]}}